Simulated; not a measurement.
{"formula": "Na2PoCl6", "space_group": "Pnnm", "property": "orbital make-up of the electronic states", "method": {"name": "r²SCAN+rVV10, with Löwdin's projections of the states", "program": "our DFT code", "known_error": "In our tests on 61 crystals, our DFT code and VASP agreed within 0.05 eV on a centre and 1 point on a share nine times in ten, but another choice of orbitals often changes a share by 10 to 60% of itself, and typically moves a centre by 0.1 eV, or by 0.3 for an early metal's d and 0.7 for a metal's p."}, "notes": ["Our DFT code projects the states on free atoms' orbitals, made orthogonal by Löwdin's method, and our own script averages over energy, so counts and shares are approximate.", "A shell's centre is the mean energy of the middle 80% of its filled states, over all its element's atoms, and its marks are the means around their 10% and 90% points. Its count includes its share of the bonds, so a formally empty shell has one too.", "Energies are from the valence-band top, and states are counted down to −17 eV. A shell may have gaps between its marks, so its centre is a mean and needn't be a level. Weight in a distant band can pull a mark far out, and the centre too.", "The shares of the highest filled and the lowest empty state are means over any states that are degenerate with them. Those within 0.3 eV can differ, since a flatter band nearby can outweigh that state.", "The rest of the states lies in shells that aren't named, such as most elements' outer s, or in no orbital, as between the atoms. Most metals' empty p shells aren't projected on, so their neighbours' counts and shares take in part of that weight.", "These states are calculated without spin–orbit coupling, which would split Po 6p.", "The remaining notes are on the crystal's structure and ground state.", "Nearly all the compounds of Po from which the hull is built are copies of like elements' compounds, so a missing competing phase is likelier than usual.", "Without spin–orbit coupling, the gap in r²SCAN+rVV10 of a compound of Pb, Bi or Po can be far wider than the real one, as it is in PbTe and Bi₂Te₃.", "With spin–orbit coupling a gap in r²SCAN+rVV10 is usually too narrow, so it needn't be nearer the real one than the gap without."], "values": {"filled_shells": {"Po 6p": {"electrons_per_atom": 2.4, "centre_eV": null, "lower_mark_eV": null, "upper_mark_eV": -3.6}, "Cl 3p": {"electrons_per_atom": 5.5, "centre_eV": -1.25, "lower_mark_eV": -3.2, "upper_mark_eV": -0.4}}, "shares_within_0.3_eV_of_the_valence_band_top_percent": {"Cl 3p": 89, "the rest": 11}, "shares_within_0.3_eV_of_the_conduction_band_bottom_percent": {"Po 6p": 55, "Cl 3p": 36, "the rest": 9}, "shares_of_the_highest_filled_state_percent": {"Cl 3p": 89, "the rest": 11}, "shares_of_the_lowest_empty_state_percent": {"Po 6p": 55, "Cl 3p": 35, "the rest": 10}}, "structure": {"cell": {"a": 6.134, "b": 6.929, "c": 11.575}, "sites": [["Na", "4e", 0, 0, 0.1755], ["Po", "2c", 0, 0.5, 0], ["Cl", "4g", 0.2393, 0.1878, 0], ["Cl", "8h", 0.2391, 0.666, 0.1586]], "relaxed_in": "r²SCAN+rVV10", "starting_structure": "a guess, made by putting other elements into another crystal's structure, with its cell estimated from like compounds, by learned potentials and a fit to DFT's volumes"}, "ground_state": {"method": "r²SCAN+rVV10", "program": "our DFT code", "energy_above_hull_meV_per_atom": 0, "magnetic_order": "none"}, "notes_on_the_results": {"notes": ["Part of Po 6p lies far down, among the s bands, which pull its lower mark down to −13.8 eV, and can pull its centre too, which comes out at −4.83 eV, so neither is given as a value."]}, "run_times": {"this_property": ["Our DFT code, r²SCAN+rVV10 single point with density of states (18 atoms, 48 k-points, 360-point k-mesh for the density of states): 54 s on 16 vCPUs (Intel Xeon)."]}}